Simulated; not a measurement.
{"formula": "SnF3", "space_group": "Fm-3m", "property": "dielectric response", "method": {"name": "r²SCAN perturbation theory, at 0 K", "program": "dft", "known_error": "In our tests against measurements, in r²SCAN, electronic permittivities of main-group and closed-shell compounds were typically 4% too high (65 crystals), and static ones under 20 were 4% off (85, mostly measured at room temperature)."}, "notes": ["The indices and the reflectance, at normal incidence, hold well below the gap and above the vibrations, and the polarisability is by Clausius and Mossotti's relation.", "Tensors have x along a and y in the plane of a and b, and a Born tensor is that of the atom at its site's listed position, with a row for each direction of the field. An element's sites are numbered in the structure's order.", "The listed frequencies are harmonic, at Γ and transverse, with each degenerate set given once, and a negative one is imaginary. Stability away from Γ wasn't calculated.", "The values leave out spin–orbit coupling.", "The remaining notes are on the crystal's structure and ground state.", "A real form can lie above another if it is made at high pressure or temperature. DFT can also misrank two forms, as r²SCAN puts rutile above anatase, and hcp Co above bcc.", "The gap of a halide in r²SCAN is typically 25 to 35% too narrow, by our tests."], "caution": "Some of these results are doubtful; see the notes after them.", "structure": {"cell": {"a": 8.703}, "sites": [["Sn", "4a", 0, 0, 0], ["Sn", "4b", 0.5, 0.5, 0.5], ["F", "24e", 0.2273, 0, 0]], "relaxed_in": "r²SCAN", "starting_structure": "a calculated one from the Materials Project"}, "values": {"static_permittivity": 8.91, "electronic_permittivity": 2.42, "ionic_permittivity": 6.5, "refractive_index": 1.55, "principal_refractive_indices": [1.554, 1.554, 1.554], "birefringence": 0.0, "reflectance_below_the_gap": 0.047, "electronic_polarisability_Å3_per_formula_unit": 6.31, "static_permittivity_tensor": [[8.91, 0, 0], [0, 8.91, 0], [0, 0, 8.91]], "electronic_permittivity_tensor": [[2.42, 0, 0], [0, 2.42, 0], [0, 0, 2.42]], "born_charges_e": [{"site": "Sn1", "mean": 4.28}, {"site": "Sn2", "mean": 3.23}, {"site": "F", "mean": -1.25, "tensor": [[-2.56, 0, 0], [0, -0.6, 0], [0, 0, -0.6]]}], "infrared_active_frequencies_cm-1": [109, 221, 485], "permittivity_that_each_adds": [5.43, 0.08, 0.99], "other_optical_frequencies_cm-1": [-28, 127, 215, 446, 566], "highest_polar_longitudinal_frequency_cm-1": 583}, "ground_state": {"method": "r²SCAN", "program": "dft", "energy_above_hull_meV_per_atom": 36, "magnetic_order": "none"}, "notes_on_the_results": {"notes": ["Of the 6.50 that the ions add to the mean permittivity, 5.43 comes from the vibration at 109 cm⁻¹ (kinetic energy 64% Sn and 36% F) and 0.99 from that at 485 cm⁻¹ (77% F and 23% Sn).", "The lowest optical vibration's kinetic energy is 100% F, and the highest one's 100% F.", "The lowest frequency is too near zero to tell whether the crystal would distort, since for such a vibration a real one under 29 cm⁻¹ can't be told from an imaginary one.", "The structure's symmetry forbids piezoelectricity.", "The remaining notes are on the crystal's structure and ground state.", "The crystal lies 36 meV per atom above another structure of this formula, one built by analogy with a form of SnGeF₆, in space group C2/c."]}, "run_times": {"this_property": ["r²SCAN DFPT Γ-point phonons, permittivity and Born charges with their ground state (8 atoms, 4×4×4 k-mesh, further k-points of its own for the field's response): 21 s on 4 vCPUs (AMD EPYC)."]}}